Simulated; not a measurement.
{"formula": "Bi2GeO5", "space_group": "Cmc2_1", "property": "large polarons", "method": {"name": "r²SCAN, by Fröhlich's model and Feynman's solution of it, from the band masses, the Born charges and the vibrations at Γ", "program": "dft", "known_error": "In our tests on six simple semiconductors and halides, the electrons' coupling lay within 20% of the value that follows from measurements in five (listed by Devreese, arXiv:cond-mat/0004497) and was half of it in CuCl (whose measured phonon we took from memory), and holes, edges of d or f bands and compounds of Pb, Bi or Po weren't tested."}, "notes": ["Spin–orbit coupling is left out. Where the edge is made of the p, d or f levels of Bi, it can change a mass severalfold, and the other values change with the mass.", "Masses are in electron masses, at the polar phonons' energy from each band edge, and α is the Fröhlich coupling. The model leaves out short-range forces, which can trap a carrier whatever its α.", "Here k is in the reciprocal vectors of the cell that is given.", "The remaining notes are on the crystal's structure and ground state.", "With spin–orbit coupling a gap in r²SCAN is usually too narrow, so it needn't be nearer the real one than the gap without."], "caution": "Some of these results are doubtful; see the notes after them.", "structure": {"cell": {"a": 15.722, "b": 5.52, "c": 5.402}, "sites": [["Bi", "8b", 0.1684, 0.2194, 0], ["Ge", "4a", 0, 0.3138, 0.4577], ["O", "4a", 0, 0.4164, 0.7717], ["O", "8b", 0.0959, 0.1682, 0.4064], ["O", "8b", 0.2481, 0.0147, 0.7235]], "relaxed_in": "r²SCAN", "starting_structure": "a calculated one from the Materials Project"}, "values": {"electron_frohlich_coupling": 2.38, "electron_polaron_binding_meV": 115, "electron_polaron_mass_m_e": 0.89, "hole_frohlich_coupling": 4.7, "hole_polaron_binding_meV": 237, "hole_polaron_mass_m_e": null, "mean_longitudinal_polar_phonon_meV": 47}, "ground_state": {"method": "r²SCAN", "program": "dft", "energy_above_hull_meV_per_atom": 8, "magnetic_order": "none"}, "notes_on_the_results": {"notes": ["ε∞ is 4.84 and ε₀ is 32.6, and 1/ε∞ − 1/ε₀, as a mean over directions, is 0.175. The longitudinal polar modes that screen most lie between 15 and 100 meV. One mean stands for them only roughly.", "Electrons, at the zone-boundary point k = (1, 0, 0): the conductivity mass is 0.53, and α uses ⟨√m⟩² = 0.56. Summed over the polar modes, α is 2.38, and with a mean phonon of 47 meV the length √(ħ/2mω) is 12.0 Å. The polaron is bound by 115 meV, and its mass is 0.89. By direction and band, the masses run from about 0.40 to 1.2 or more, so one mass stands for them only roughly.", "Holes, at Γ: the conductivity mass is 1.6, and α uses ⟨√m⟩² = 2.2. Summed over the polar modes, α is 4.70, and with a mean phonon of 47 meV the length √(ħ/2mω) is 6.1 Å. The polaron is bound by 237 meV, and its mass is 18. With the band's anisotropy, the coupling is taken to add to the polaron's mass as α = 6.63 would in a round band. By direction and band, the masses run from about 0.65 to 5.6 or more, so one mass stands for them only roughly. The polaron's mass counts as no value, since at so strong a coupling it rises steeply with any error in α, and the carrier may trap itself.", "The remaining notes are on the crystal's structure and ground state.", "Learned potentials relaxed some other structures of this formula and put them higher, and DFT didn't calculate them, so one may still be lower.", "Without spin–orbit coupling, a wide gap in r²SCAN of an oxide of Bi is typically within about 10% of the measured edge of absorption."]}, "run_times": {"this_property": ["r²SCAN DFPT Γ-point phonons, permittivity and Born charges with their ground state (16 atoms, 36 k-points, 240-point k-mesh for the field's response in a reduced basis): 4.2 min on 16 vCPUs (AMD EPYC).", "r²SCAN single point with band energies, 3 runs (16 atoms, 36 k-points): from 8 s (bands at 1 k-point) to 27 s (bands at 56 k-points) on 4 vCPUs (AMD EPYC), summing to 60 s.", "Together these used 71 vCPU-minutes."]}}